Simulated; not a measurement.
{"formula": "RbH2I3O9", "space_group": "P1", "property": "surface energy and band edges", "of": {"face": "(0 1 0)", "terminations": ["half a plane of O, with H at 0.18 Å, O at 1.42 Å, I at 1.68 Å, O at 2.70 Å, 2 O at 3.68 Å and H at 4.30 Å beneath it as cut", "O, with O at 0.09 Å, I at 1.21 Å, Rb at 1.63 Å, O at 1.76 Å, O at 2.02 Å, I at 2.58 Å, H at 3.28 Å, O at 3.42 Å, 2 O at 3.67 Å, half a plane of O at 4.20 Å and O at 4.49 Å beneath it as cut"]}, "method": {"name": "r²SCAN on a slab", "program": "dft"}, "notes": ["The cut isn't flat, but goes round some atoms.", "The cut breaks 9.8 Rb–O (2.88 to 3.35 Å) bonds per nm², besides 3.3 H–O (1.72 to 1.75 Å) contacts, for the two new faces together.", "The slab's two sides differ, so its energy and stress are their means, and any pair of numbers is in the order of the terminations.", "The slab is bare and stoichiometric. A learned potential (PET-OMat) chose its cut.", "The values leave out spin–orbit coupling.", "The remaining notes are on the crystal's structure and ground state.", "The gap in r²SCAN is typically 20 to 30% too narrow, by our tests."], "caution": "Some of these results are doubtful; see the notes after them.", "values": {"mean_surface_energy_J_per_m2": null, "ionisation_energy_eV": null, "electron_affinity_eV": null}, "structure": {"cell": {"a": 7.482, "b": 7.591, "c": 8.245, "alpha": 77.96, "beta": 85.04, "gamma": 82.76}, "sites": [["Rb", "1a", 0, 0, 0], ["Rb", "1a", 0.2767, 0.63, 0.3044], ["H", "1a", 0.1271, 0.8703, 0.6398], ["H", "1a", 0.1652, 0.3113, 0.6815], ["H", "1a", 0.5654, 0.2275, 0.4782], ["H", "1a", 0.7156, 0.4057, 0.8189], ["I", "1a", 0.2992, 0.5148, 0.8151], ["I", "1a", 0.4918, 0.1343, 0.2321], ["I", "1a", 0.5409, 0.9434, 0.8007], ["I", "1a", 0.7482, 0.6876, 0.4878], ["I", "1a", 0.7844, 0.5016, 0.0652], ["I", "1a", 0.9771, 0.1483, 0.4664], ["O", "1a", 0.0022, 0.5773, 0.0563], ["O", "1a", 0.0472, 0.355, 0.5002], ["O", "1a", 0.1034, 0.0015, 0.6488], ["O", "1a", 0.1792, 0.6534, 0.6457], ["O", "1a", 0.2297, 0.287, 0.7861], ["O", "1a", 0.2734, 0.0584, 0.2426], ["O", "1a", 0.3763, 0.7886, 0.9009], ["O", "1a", 0.4482, 0.2426, 0.4249], ["O", "1a", 0.4534, 0.3532, 0.0944], ["O", "1a", 0.5212, 0.4798, 0.7162], ["O", "1a", 0.5509, 0.851, 0.4999], ["O", "1a", 0.5955, 0.0179, 0.985], ["O", "1a", 0.6788, 0.6124, 0.308], ["O", "1a", 0.7409, 0.7832, 0.7954], ["O", "1a", 0.7581, 0.1626, 0.5759], ["O", "1a", 0.8251, 0.2812, 0.2043], ["O", "1a", 0.8308, 0.3875, 0.8754], ["O", "1a", 0.9103, 0.8381, 0.3819]], "relaxed_in": "r²SCAN", "starting_structure": "a measured one from the Crystallography Open Database", "slab": {"atoms": 90, "thickness_A": 22.1, "surface_cell": {"a": 7.48, "b": 8.24, "gamma": 95.0}}}, "ground_state": {"method": "r²SCAN", "program": "dft", "energy_above_hull_meV_per_atom": 0, "magnetic_order": "none"}, "notes_on_the_results": {"notes": ["As cut, the slab has an electric field inside, from a polar cut or from charge that passes between its sides, and it wasn't relaxed. Another termination of this face needn't have one. Such a field tilts a slab's levels, and makes its energy depend on its thickness. So its figures are unreliable, and none is given as a value."], "on_the_method": {"known_error": "None applies, since it gives no value."}}, "run_times": {"this_property": ["The learned potential PET-OMat, first guess at the structure, which DFT may not use (30 atoms): 16 s on 4 vCPUs (AMD EPYC).", "The learned potential PET-OMat, screening and relaxations of candidate slabs, 6 runs: from 3.6 min (at most 128 atoms, 1 face) to 21 min (at most 128 atoms, 13 faces) on 16 vCPUs (AMD EPYC), summing to 50 min.", "r²SCAN single point, 27 runs: from 10 s (30 atoms, 3×3×3 k-mesh) to 11 min (180 atoms, 28 k-points, cell with vacuum) on 16 vCPUs, summing to 52 min.", "r²SCAN relaxation in a fixed cell, 4 runs (9 k-points, cell with vacuum): from 57 s (60 atoms, 10 steps) to 2.3 min (90 atoms, 11 steps) on 16 vCPUs (AMD EPYC), summing to 7.3 min.", "r²SCAN single point with band energies, 3 runs: from 11 s (30 atoms, 3×3×3 k-mesh, bands at 1 k-point) to 1.7 min (90 atoms, 9 k-points, bands at 20 k-points, cell with vacuum) on 16 vCPUs (AMD EPYC), summing to 3.3 min.", "r²SCAN single point with band energies (30 atoms, 18 k-points, bands at 1 k-point): 25 s on 4 vCPUs (AMD EPYC).", "HSE06 single point with band energies (30 atoms, 18 k-points, bands at 4 k-points): 58 s on 16 vCPUs (AMD EPYC).", "HSE06 single point, 2 runs (60 atoms, 4 k-points, cell with vacuum): 47 to 62 s each on 16 vCPUs (AMD EPYC).", "Together these used 31 vCPU-hours.", "These runs were for 10 cuts of its faces together."]}}